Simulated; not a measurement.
{"formula": "Gd2TeO6", "space_group": "P2_12_12_1", "property": "electric field gradients and quadrupole couplings", "method": {"name": "r²SCAN", "program": "dft", "known_error": "In our tests on 74 crystals, none a known magnet or with a U, 83 quadrupole couplings lay typically 10% from the measured ones, but small ones can be far off, and in four salts with nearly degenerate d orbitals Fe's Mössbauer splittings were mostly 1.6 to 3 times too large."}, "notes": ["The gradients are for atoms at rest. Vzz is the tensor's principal value of largest size. A coupling is the size of eQVzz/h, for the isotope's tabulated quadrupole moment Q (Stone, IAEA, INDC(NDS)-0833, 2021). A site's number counts its element's sites in the structure's order.", "Spin–orbit coupling is left out, which can move the gradients at and beside Gd and Te. In our tests it moved some heavy elements' by next to nothing, and Bi's in Bi₂Se₃ by over half.", "The gradient at Gd1 and Gd2 is less sure than the known error says: in our tests on three metals, Gd's was 0.4 to 1.6 times the measured one.", "The gradients are those of the magnetic state, whose order, uneven filling of the orbitals or slight distortion can give a site a gradient or an asymmetry that the structure's symmetry forbids. Where it makes a site's atoms differ, the largest is given. An NQR line leaves out the hyperfine field of that order, which would split it.", "The remaining notes are on the crystal's structure and ground state.", "The gap in r²SCAN is typically 20 to 30% too narrow, by our tests.", "r²SCAN can choose the wrong magnetic order, or give one to a crystal that really has none."], "caution": "Some of these results are doubtful; see the notes after them.", "values": {"sites": {"Gd1": {"Vzz_1e21_V_per_m2": 12.5, "asymmetry": 1.0, "isotope": "155Gd", "quadrupole_coupling_size_MHz": 384, "highest_NQR_line_MHz": 222}, "Gd2": {"Vzz_1e21_V_per_m2": -12.3, "asymmetry": 0.51, "isotope": "155Gd", "quadrupole_coupling_size_MHz": 379, "highest_NQR_line_MHz": 198}, "Te": {"Vzz_1e21_V_per_m2": -3.81, "asymmetry": 0.59}, "O1": {"Vzz_1e21_V_per_m2": 10.0, "asymmetry": 0.15, "Vzz_axis": "towards a neighbouring Te", "isotope": "17O", "quadrupole_coupling_size_MHz": 6.2, "highest_NQR_line_MHz": 1.85}, "O2": {"Vzz_1e21_V_per_m2": 11.1, "asymmetry": 0.08, "Vzz_axis": "towards a neighbouring Te", "isotope": "17O", "quadrupole_coupling_size_MHz": 6.84, "highest_NQR_line_MHz": 2.05}, "O3": {"Vzz_1e21_V_per_m2": 10.3, "asymmetry": 0.18, "Vzz_axis": "towards a neighbouring Te", "isotope": "17O", "quadrupole_coupling_size_MHz": 6.4, "highest_NQR_line_MHz": 1.91}, "O4": {"Vzz_1e21_V_per_m2": 10.5, "asymmetry": 0.29, "Vzz_axis": "towards a neighbouring Te", "isotope": "17O", "quadrupole_coupling_size_MHz": 6.52, "highest_NQR_line_MHz": 1.93}, "O5": {"Vzz_1e21_V_per_m2": 9.54, "asymmetry": 0.02, "Vzz_axis": "towards a neighbouring Te", "isotope": "17O", "quadrupole_coupling_size_MHz": 5.91, "highest_NQR_line_MHz": 1.77}, "O6": {"Vzz_1e21_V_per_m2": 8.32, "asymmetry": 0.12, "Vzz_axis": "towards a neighbouring Te", "isotope": "17O", "quadrupole_coupling_size_MHz": 5.15, "highest_NQR_line_MHz": 1.54}}}, "structure": {"cell": {"a": 5.333, "b": 9.181, "c": 10.048}, "sites": [["Gd", "4a", 0.0225, 0.104, 0.0388], ["Gd", "4a", 0.0363, 0.2172, 0.6358], ["Te", "4a", 0.0401, 0.4952, 0.1467], ["O", "4a", 0.0798, 0.8474, 0.4726], ["O", "4a", 0.1663, 0.9474, 0.2056], ["O", "4a", 0.1845, 0.639, 0.2601], ["O", "4a", 0.1863, 0.6392, 0.6783], ["O", "4a", 0.2273, 0.113, 0.431], ["O", "4a", 0.2448, 0.5852, 0.0071]], "relaxed_in": "r²SCAN", "starting_structure": "a measured one from the Crystallography Open Database"}, "ground_state": {"method": "r²SCAN", "program": "dft", "energy_above_hull_meV_per_atom": 0, "magnetic_order": "antiferromagnetic", "kind_of_order_is_decided_in_this_method": false}, "notes_on_the_results": {"notes": ["By Löwdin's projections, O2's p orbital along the axis of Vzz holds 1.49 electrons, and the two across it 1.78 each on average; O3's p orbital along the axis of Vzz holds 1.50 electrons, and the two across it 1.77 each on average; O4's p orbital along the axis of Vzz holds 1.50 electrons, and the two across it 1.77 each on average. These counts move charge from anions to cations, so they compare only between sites with like neighbours, and to about 0.03 electron. In our tests such counts followed large changes of a gradient, but not always those of about 10%.", "Where the asymmetry is near 1, Vzz's sign and axis say little.", "The remaining notes are on the crystal's structure and ground state.", "The magnetic order is undecided, since the lowest states are too close to rank with confidence."]}, "run_times": {"this_property": ["r²SCAN single point with electric field gradients (36 atoms, 90 k-points, spin-polarised): 3.2 min on 16 vCPUs (AMD EPYC).", "r²SCAN single point (36 atoms, 90 k-points, spin-polarised): 3.3 min on 16 vCPUs (AMD EPYC).", "Together these used 1.7 vCPU-hours."]}}